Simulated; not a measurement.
{"formula": "KSr2LaTe4", "space_group": "P2/m", "property": "spin–orbit splittings at the band edges", "method": {"name": "r²SCAN with spin–orbit coupling", "program": "dft", "known_error": "In our tests on 11 semiconductors with no atom heavier than tellurium, r²SCAN's split-off energies were typically 5% under the measured ones (in Carrier and Wei, arXiv:cond-mat/0403409), while its gaps are usually too narrow, and its spin splittings have had only one test against measurement (Sakano et al., arXiv:1205.3005)."}, "notes": ["The bands, and so the gap, were made self-consistent with spin–orbit coupling, with no atom moved.", "The crystal has an inversion, which with time reversal keeps every level twofold, so no band's spins are split.", "The remaining notes are on the crystal's structure and ground state.", "The gap in r²SCAN+rVV10 is typically 20 to 30% too narrow, by our tests.", "With spin–orbit coupling a gap in r²SCAN+rVV10 is usually too narrow, so it needn't be nearer the real one than the gap without."], "structure": {"cell": {"a": 8.097, "b": 4.718, "c": 8.2, "beta": 108.72}, "sites": [["K", "1a", 0, 0, 0], ["Sr", "1e", 0.5, 0.5, 0], ["Sr", "1g", 0.5, 0, 0.5], ["La", "1f", 0, 0.5, 0.5], ["Te", "2m", 0.2447, 0, 0.7392], ["Te", "2n", 0.2529, 0.5, 0.2653]], "relaxed_in": "r²SCAN+rVV10", "starting_structure": "a calculated one from the Alexandria database"}, "values": {"r²SCAN_gap_without_the_coupling_eV": 1.37, "r²SCAN_gap_with_the_coupling_eV": 1.13, "valence_top_at": "Γ", "conduction_bottom_at": "Γ", "valence_spin_splitting_meV": 0, "valence_spin_splitting_coefficient_α_eV_Å": 0, "conduction_spin_splitting_meV": 0, "conduction_spin_splitting_coefficient_α_eV_Å": 0}, "ground_state": {"method": "r²SCAN+rVV10", "program": "dft", "energy_above_hull_meV_per_atom": 44, "magnetic_order": "none"}, "notes_on_the_results": {"notes": ["Without the coupling, the valence edge at Γ has three levels within 160 meV. With it, the second pair of levels there lies 115 meV lower than the first, and the third 814 meV lower. The closest fit to one threefold level has a split-off energy of 745 meV. That doesn't count as a value, since without the coupling another level lies 717 meV lower, and the coupling here may be strong enough to mingle the two.", "Without the coupling, the conduction edge isn't a threefold level that lies clear of the other bands, so it gets no split-off energy."]}, "run_times": {"this_property": ["r²SCAN single point, 2 runs (8 atoms): 10 s (32 k-points) and 21 s (120 k-points) on 4 vCPUs (Intel Xeon).", "r²SCAN single point with band energies (8 atoms, 32 k-points, bands at 92 k-points): 9 s on 16 vCPUs (Intel Xeon).", "r²SCAN single point with band energies (8 atoms, 32 k-points, bands at 20 k-points): 14 s on 4 vCPUs (Intel Xeon).", "r²SCAN+SOC single point with band energies (8 atoms, 32 k-points, with a search for the band edges over many further k-points): 18 s on 16 vCPUs (Intel Xeon).", "Together these used 10 vCPU-minutes."]}}